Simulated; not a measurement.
{"formula": "Mg3ZnTe4", "space_group": "P-43m", "property": "Raman spectrum", "method": {"name": "harmonic modes at Γ, from force constants by displacements in r²SCAN+rVV10, and Born charges and Raman tensors by perturbation theory in r²SCAN, with Placzek's formula for a powder's areas at 532 nm and 300 K, off resonance", "program": "The DFT code, with our own scripts for the modes, their symmetries and their areas", "known_error": "In our tests on 40 insulators, half of 110 measured Raman lines were met within 1.4%, and nine in ten within 7%; the line of largest area was the one that is measured strongest in 8 of 10 crystals (whose spectra we took from memory), and no efficiency was set against a measured one."}, "notes": ["Strongest means of largest area. Widths aren't calculated, and a narrow line may stand taller.", "Only a few kinds of bond are examined in naming a mode's motion, so it may also stretch others.", "Stability away from Γ wasn't calculated.", "The values leave out spin–orbit coupling.", "The remaining notes are on the crystal's structure and ground state.", "The gap in r²SCAN+rVV10 is typically 20 to 30% too narrow, by our tests.", "With spin–orbit coupling a gap in r²SCAN+rVV10 is usually too narrow, so it needn't be nearer the real one than the gap without."], "caution": "Some of these results are doubtful; see the notes after them.", "structure": {"cell": {"a": 6.352}, "sites": [["Mg", "3c", 0, 0.5, 0.5], ["Zn", "1a", 0, 0, 0], ["Te", "4e", 0.2421, 0.2421, 0.2421]], "relaxed_in": "r²SCAN+rVV10", "starting_structure": "a calculated one from the Alexandria database"}, "values": {"lines_allowed_by_symmetry": 6, "strongest_line_cm-1": 55, "strongest_line_percent_of_area": 59, "strongest_line_efficiency_1e-9_per_cm_per_sr": 55, "total_efficiency_1e-9_per_cm_per_sr": 95, "lines": [{"frequency_cm-1": 55, "symmetry": "T2", "area_percent_of_strongest": 100, "kinetic_energy_and_motion": "Te 68%, Zn 23%"}, {"frequency_cm-1": 127, "symmetry": "E", "area_percent_of_strongest": 25, "kinetic_energy_and_motion": "Te 100%"}, {"frequency_cm-1": 130, "symmetry": "A1", "area_percent_of_strongest": 20, "kinetic_energy_and_motion": "Te 100%"}, {"frequency_cm-1": 162, "symmetry": "T2", "area_percent_of_strongest": 5, "kinetic_energy_and_motion": "Zn 65%, Te 35%; stretches Zn–Te"}, {"frequency_cm-1": 243, "symmetry": "T2", "area_percent_of_strongest": 20, "kinetic_energy_and_motion": "Mg 83%, Te 16%; stretches Mg–Te"}, {"frequency_cm-1": 279, "symmetry": "T2", "area_percent_of_strongest": 1, "kinetic_energy_and_motion": "Mg 96%; stretches Mg–Te"}], "optical_modes_by_where_symmetry_allows_them": {"Raman": "A1 + E", "Raman and infrared": "4T2", "neither Raman nor infrared": "2T1"}, "mean_electronic_permittivity": 5.57}, "ground_state": {"method": "r²SCAN+rVV10", "program": "dft", "energy_above_hull_meV_per_atom": 15, "magnetic_order": "none"}, "notes_on_the_results": {"notes": ["With a least direct gap of only 2.42 eV in r²SCAN+rVV10, the Raman strengths are rough, and in our test a gap of 1.2 eV gave ZnO the wrong strongest line. They grow fast as a gap narrows, so any error in the gap shows in them, and a laser of 2.33 eV that is near the real gap, or above it, gives other strengths, by resonance.", "Polar modes are given at their transverse frequencies, with only the Raman area that is scattered within about 15 cm⁻¹ of those. Their longitudinal and oblique waves scatter at other frequencies, up to 296 cm⁻¹, and are left out of the lines, the total and the shares."]}, "run_times": {"this_property": ["r²SCAN+rVV10 finite-difference Γ-point phonons with their ground state (8 atoms, 54 k-points): 20 s on 16 vCPUs (AMD EPYC).", "r²SCAN DFPT permittivity and Born charges with their ground state (8 atoms, 54 k-points, further k-points of its own for the field's response): 31 s on 4 vCPUs (AMD EPYC).", "r²SCAN DFPT Raman tensors and χ⁽²⁾ with their ground state (8 atoms, 4×4×4 k-mesh, 5×5×5 k-mesh for the density and further k-points of its own for the field's response): 38 s on 16 vCPUs (AMD EPYC).", "Together these used 18 vCPU-minutes."]}}